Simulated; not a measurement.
{"formula": "Fe4O3F5", "space_group": "Pc", "property": "altermagnetism and spin splitting", "method": {"name": "r²SCAN+U (U = 2.5 eV on Fe)", "program": "dft", "known_error": "Its classing of a given order agreed with a second analysis for all 137 antiferromagnets in our tests, and r²SCAN overstated the largest splitting by 40% in the one metal that we set against photoemission (Yang et al., arXiv:2405.12575)."}, "notes": ["The remaining notes are on the crystal's structure and ground state.", "In our tests on five chlorides and bromides, the gap in r²SCAN with a U was up to 1.5 eV too narrow. We have tested no fluoride, whose gap may be several eV too narrow.", "r²SCAN+U can choose the wrong magnetic order, or give one to a crystal that really has none."], "caution": "The crystal's structure or ground state is in some doubt; see the notes after the results.", "structure": {"cell": {"a": 5.551, "b": 4.642, "c": 10.514, "beta": 96.69}, "sites": [["Fe", "2a", 0, 0.1926, 0], ["Fe", "2a", 0.2431, 0.2297, 0.7528], ["Fe", "2a", 0.4848, 0.2744, 0.5333], ["Fe", "2a", 0.7424, 0.2659, 0.2698], ["O", "2a", 0.2144, 0.0391, 0.5961], ["O", "2a", 0.5163, 0.4543, 0.7098], ["O", "2a", 0.969, 0.0338, 0.8345], ["F", "2a", 0.0084, 0.4558, 0.1853], ["F", "2a", 0.2599, 0.4401, 0.935], ["F", "2a", 0.4783, 0.0537, 0.3501], ["F", "2a", 0.7164, 0.0636, 0.0903], ["F", "2a", 0.7841, 0.4576, 0.4473]], "relaxed_in": "r²SCAN+U (U = 2.5 eV on Fe)", "starting_structure": "a calculated one from the Materials Project"}, "values": {"is_altermagnet": true, "largest_spin_moment_within_a_sphere_μB": 3.88, "wave_type": "d", "mean_splitting_in_the_top_1_eV_of_filled_states_eV": 0.009, "mean_splitting_in_the_bottom_1_eV_of_empty_states_eV": 0.009, "largest_splitting_in_those_filled_states_eV": 0.022, "is_clearly_below_other_sorts_of_order": true, "best_other_order_less_best_altermagnet_meV_per_magnetic_atom": 12}, "ground_state": {"method": "r²SCAN+U", "program": "dft", "energy_above_hull_meV_per_atom": 60, "magnetic_order": "antiferromagnetic"}, "notes_on_the_results": {"notes": ["In the calculated order, spins are parallel out to 3.34 Å, and opposed in all of the Fe1–Fe4 pairs at 3.41 Å and in all of the Fe1–Fe3 pairs at 3.44 Å. An element's sites are numbered as they come in the structure. The real crystal's pattern can be another.", "It is an altermagnet, of d-wave type. No translation or inversion takes one spin's atoms to the other's, but a glide reflection does. So the two spins' bands are split, with a sign that changes across two surfaces through Γ. Of the orders that were searched, the best that isn't an altermagnet lies 19 meV per Fe higher. That compares the best order of each sort on the structure and k-points of the search's rougher runs, and so leaves out what each gains by relaxing. An order that alternates from cell to cell is no altermagnet. For each of the 7 distinct ways to double the cell, the one that is most like this order was also run, with no atom moved from this order's own relaxed structure. The lowest of those, which alternates across the (001) planes, lies 12 meV per Fe higher. The energy that is given for the best other order counts the lowest of the doubled cells too.", "The splittings leave out spin–orbit coupling, and are between each band and the same band of the other spin at its k-point. A mean splitting is over a mesh of 251 k-points that is skewed to keep off the planes where symmetry allows no splitting. The largest splitting found in the top 1 eV of the filled states is 0.022 eV, between −0.04 and −0.02 eV from the valence top, at a point near k = (0.25, 0.25, 0.25). Bands are paired in order of energy, which understates a splitting where they cross. Here k is in the reciprocal axes of the conventional cell.", "The remaining notes are on the crystal's structure and ground state.", "Another structure of this formula, one from the Materials Project in space group Imm2, lies 23 meV per atom below the crystal."]}, "run_times": {"this_property": ["r²SCAN+U single point with band energies (24 atoms, 144 k-points, bands at 125 k-points, spin-polarised): 1.8 min on 16 vCPUs (Intel Xeon).", "r²SCAN+U single point, 8 runs (spin-polarised): from 39 s (24 atoms, 64 k-points) to 3.4 min (48 atoms, 32 k-points) on 16 vCPUs (Intel Xeon), summing to 14 min.", "Together these used 4.4 vCPU-hours."]}}